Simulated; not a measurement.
{"formula": "InAl2Sb3", "space_group": "Cc", "property": "phonon spectrum", "method": {"name": "harmonic phonons by finite displacements in r²SCAN+rVV10", "program": "The DFT code for the forces and phonopy 4.13 for the interpolation, with our own scripts for the force constants and sums", "known_error": "In our tests of r²SCAN on insulators without moments, the highest optical frequency at Γ, without any longitudinal shift, was typically 1.3% from the measured one (91 crystals) and the entropy at 298 K 1.2% (62), with nine in ten within about 6 and 4%, but one soft polar mode was 30% too low."}, "notes": ["The force constants are from frozen waves at 6 distinct wavevectors, on a superlattice that is at least 15 Å across.", "The LO–TO splitting is from Born charges and ε∞ found by perturbation theory with r²SCAN.", "The optical frequencies at Γ are without the shift of the longitudinal modes.", "The sums over the modes are given whether or not the crystal survives to each temperature, and leave out anharmonicity and thermal expansion.", "An instability between the calculated wavevectors could be missed, as could a weak one to a uniform strain.", "The Debye temperature is that of a Debye spectrum with the same mean frequency, and can lie far from the usual one, which rests on the sound waves.", "The dispersion's lines are in the reciprocal axes of the conventional cell, and run from Γ up to the wave that doubles the primitive cell. A point with * is interpolated, which is least sure for the lowest branches, and can make a real mode imaginary. At ζ = 0 the longitudinal modes have their shift for that direction.", "Wavevectors q are in the reciprocal axes of the conventional cell. After ≡ comes the shortest equivalent one.", "The values leave out spin–orbit coupling.", "The remaining notes are on the crystal's structure and ground state.", "The gap in r²SCAN+rVV10 is typically 20 to 30% too narrow, by our tests.", "With spin–orbit coupling a gap in r²SCAN+rVV10 is usually too narrow, so it needn't be nearer the real one than the gap without."], "structure": {"cell": {"a": 7.675, "b": 13.308, "c": 7.675, "beta": 109.31}, "sites": [["In", "4a", 0, 0.0856, 0], ["Al", "4a", 0.0003, 0.253, 0.5006], ["Al", "4a", 0.0006, 0.4171, 1.0001], ["Sb", "4a", 0.1111, 0.4177, 0.3686], ["Sb", "4a", 0.1311, 0.2583, 0.8701], ["Sb", "4a", 0.1344, 0.0909, 0.3869]], "relaxed_in": "r²SCAN+rVV10", "starting_structure": "a calculated one from the Alexandria database"}, "values": {"has_imaginary_modes": false, "highest_frequency_cm-1": 327, "optical_frequencies_at_gamma_cm-1": [42, 42, 54, 59, 67, 72, 81, 83, 90, 92, 132, 134, 140, 141, 147, 169, 170, 172, 173, 176, 179, 290, 293, 294, 294, 298, 305, 307, 309, 309, 311, 313, 320], "highest_longitudinal_frequency_at_gamma_cm-1": 325, "frequencies_at_zone_boundary_cm-1": {"q = (0, 0, 1/2)": [37, 37, 37, 37, 56, 56, 70, 70, 83, 83, 88, 88, 103, 103, 132, 132, 141, 141, 168, 168, 173, 173, 181, 181, 290, 290, 295, 295, 303, 303, 307, 307, 311, 311, 320, 320], "q = (1, 0, 0) ≡ (0, 1, 0)": [39, 42, 43, 45, 52, 56, 59, 61, 70, 75, 87, 87, 95, 99, 132, 138, 147, 153, 170, 170, 175, 176, 177, 179, 290, 291, 293, 301, 302, 304, 306, 307, 312, 313, 321, 327], "q = (1/2, 1/2, 1/2)": [41, 42, 44, 50, 54, 55, 58, 67, 68, 70, 76, 81, 108, 112, 125, 126, 147, 152, 172, 173, 175, 175, 178, 178, 290, 292, 295, 296, 299, 304, 307, 310, 316, 319, 320, 325], "q = (1/2, 1/2, 0)": [42, 49, 51, 52, 56, 58, 65, 72, 75, 81, 86, 90, 99, 104, 129, 133, 134, 137, 168, 171, 174, 175, 179, 182, 290, 294, 295, 296, 297, 302, 306, 308, 310, 311, 313, 320], "q = (1, 0, 1/2) ≡ (0, 1, 1/2)": [47, 47, 54, 54, 61, 61, 66, 66, 74, 74, 84, 84, 116, 116, 120, 120, 135, 135, 171, 171, 176, 176, 180, 180, 294, 294, 295, 295, 298, 298, 306, 306, 312, 312, 319, 319]}, "dispersion_cm-1": {"(ζ, 0, 0)": {"ζ = 0": [0, 0, 0, 42, 43, 54, 59, 67, 72, 81, 84, 90, 92, 132, 134, 140, 141, 147, 169, 170, 173, 175, 176, 179, 290, 293, 294, 294, 298, 306, 307, 309, 311, 312, 320, 323], "ζ = 1/2*": [34, 40, 51, 54, 56, 62, 66, 67, 73, 83, 88, 91, 99, 117, 119, 132, 138, 138, 167, 170, 174, 175, 180, 182, 290, 291, 295, 296, 302, 303, 305, 307, 310, 311, 315, 319], "ζ = 1": [39, 42, 43, 45, 52, 56, 59, 61, 70, 75, 87, 87, 95, 99, 132, 138, 147, 153, 170, 170, 175, 176, 177, 179, 290, 291, 293, 301, 302, 304, 306, 307, 312, 313, 321, 327]}, "(0, ζ, 0)": {"ζ = 0": [0, 0, 0, 42, 42, 54, 59, 67, 72, 82, 83, 90, 92, 132, 134, 140, 141, 147, 169, 171, 172, 173, 178, 179, 290, 293, 294, 294, 298, 305, 308, 309, 309, 313, 320, 324], "ζ = 1/2*": [21, 33, 46, 49, 54, 56, 59, 61, 66, 75, 79, 82, 87, 124, 136, 140, 143, 148, 170, 172, 174, 175, 178, 180, 291, 292, 293, 298, 301, 305, 306, 310, 311, 313, 321, 322], "ζ = 1": [39, 42, 43, 45, 52, 56, 59, 61, 70, 75, 87, 87, 95, 99, 132, 138, 147, 153, 170, 170, 175, 176, 177, 179, 290, 291, 293, 301, 302, 304, 306, 307, 312, 313, 321, 327]}, "(0, 0, ζ)": {"ζ = 0": [0, 0, 0, 42, 43, 54, 59, 67, 72, 81, 83, 90, 92, 132, 134, 140, 141, 147, 169, 170, 173, 173, 176, 182, 290, 293, 294, 294, 298, 305, 307, 309, 311, 312, 320, 323], "ζ = 1/4*": [22, 22, 41, 42, 49, 56, 63, 69, 70, 84, 85, 88, 89, 132, 133, 135, 141, 141, 169, 170, 172, 173, 178, 182, 289, 291, 292, 299, 303, 304, 305, 307, 311, 312, 319, 322], "ζ = 1/2": [37, 37, 37, 37, 56, 56, 70, 70, 83, 83, 88, 88, 103, 103, 132, 132, 141, 141, 168, 168, 173, 173, 181, 181, 290, 290, 295, 295, 303, 303, 307, 307, 311, 311, 320, 320]}}, "density_of_states": {"bin_width_cm-1": 20, "percent_of_modes": [0, 2, 15, 12, 6, 2, 9, 3, 15, 2, 0, 0, 0, 0, 12, 19, 2]}, "mean_frequency_cm-1": 172, "mean_frequency_by_element_cm-1": {"In": 117, "Al": 275, "Sb": 122}, "debye_temperature_of_the_mean_frequency_K": 330, "widest_gap_cm-1": 106, "branch_groups": [{"branches": 18, "range_cm-1": [0, 153], "kinetic_energy_percent": {"Sb": 75, "In": 17}}, {"branches": 6, "range_cm-1": [167, 182], "kinetic_energy_percent": {"Sb": 50, "In": 49}}, {"branches": 12, "range_cm-1": [288, 327], "kinetic_energy_percent": {"Al": 87, "Sb": 13}}], "zero_point_energy_meV_per_atom": 32.0, "vibrational_free_energy_meV_per_atom": {"50 K": 31, "100 K": 26, "200 K": 4, "298 K": -28, "600 K": -170, "1000 K": -417}, "vibrational_entropy_J_per_K_mol_atoms": {"50 K": 5.7, "100 K": 14.1, "200 K": 27.1, "298 K": 36.0, "600 K": 52.7, "1000 K": 65.3}, "isochoric_heat_capacity_J_per_K_mol_atoms": {"50 K": 8.8, "100 K": 15.5, "200 K": 21.4, "298 K": 23.2, "600 K": 24.5, "1000 K": 24.8}, "isochoric_specific_heat_at_298_K_J_per_g_K": 0.26, "mean_on_site_force_constant_N_per_m": {"In": 117, "Al": 130, "Sb": 142}, "rms_displacement_along_one_axis_at_298_K_Å": {"In": 0.118, "Al": 0.11, "Sb": 0.105}, "rms_displacement_along_one_axis_at_0_K_Å": {"In": 0.043, "Al": 0.055, "Sb": 0.04}, "rms_displacement_by_axis_at_298_K_Å": {"In": {"a": 0.117, "b": 0.117, "c": 0.121}, "Al": {"a": 0.109, "b": 0.109, "c": 0.111}, "Sb": {"a": 0.104, "b": 0.104, "c": 0.107}}}, "ground_state": {"method": "r²SCAN+rVV10", "program": "dft", "energy_above_hull_meV_per_atom": 1, "magnetic_order": "none"}, "notes_on_the_results": {"notes": ["The zone's boundary is listed only where a wave doubles the cell. The softest mode there has 63% of its kinetic energy on Sb and 30% on In. In moves furthest."]}, "run_times": {"this_property": ["r²SCAN+rVV10 single point (12 atoms, 4×4×4 k-mesh): 28 s on 4 vCPUs (AMD EPYC).", "r²SCAN+rVV10 single point, 162 runs: from 8 s (12 atoms, 4×4×4 k-mesh) to 57 s (24 atoms, 32 k-points) on 16 vCPUs, summing to 62 min.", "r²SCAN DFPT permittivity and Born charges with their ground state (12 atoms, 4×4×4 k-mesh, 6×6×6 k-mesh for the density and further k-points of its own for the field's response): 3.2 min on 16 vCPUs (AMD EPYC).", "phonopy, phonon spectrum and thermal properties from given force constants (12 atoms): 9 s on 4 vCPUs (Intel Xeon).", "phonopy, phonon density of states from given force constants (12 atoms): 4 s on 4 vCPUs (Intel Xeon).", "phonopy, phonon dispersion from given force constants (12 atoms): 1 s on 4 vCPUs (Intel Xeon).", "Together these used 17 vCPU-hours."]}}